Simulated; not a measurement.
{"material": "amorphous Zn₆₆Hf₁₇Sn₁₇ oxide", "nominal_atomic_percent": {"Hf": 7.26, "O": 57.26, "Sn": 7.26, "Zn": 28.21}, "how_its_cells_were_made": "The learned potential PET-MAD-S 1.6 cooled 6 melts of about 99 atoms (starting temperature 2600 to 2900 K) at 56 to 170 K/ps, with its pressure corrected to DFT's, to 45% of their starting temperature, and then to 300 K in a few ps. VASP, in r²SCAN+rVV10 without spin, then relaxed each glass's atoms and volume at 0 K. Springs kept the hot anions from pairing. So fast a quench leaves more disorder than a real glass has, and the composition may really crystallise or unmix.", "cell": "Number 5 of 6. One cell's values scatter about the glass's.", "atoms_in_the_cell": {"Hf": 7, "O": 58, "Sn": 8, "Zn": 28}, "structure": {"method": "A learned potential's quench, last relaxed in r²SCAN+rVV10 by our DFT code.", "cubic_cell_side_angstrom": 10.566, "positions_angstrom": {"Hf": [[3.41, 3.24, 5.62], [1.37, 6.38, 4.92], [2.62, 4.85, 8.31], [6.5, 10.23, 3.93], [2.58, 1.38, 8.63], [3.36, 0.68, 3.44], [0.68, 5.9, 1.06]], "O": [[4.6, 4.13, 1.21], [5.46, 5.39, 4.2], [7.89, 10.0, 0.29], [0.14, 8.05, 8.62], [3.77, 1.64, 6.95], [8.02, 0.91, 2.9], [4.54, 2.81, 3.97], [1.27, 0.19, 7.67], [2.78, 1.57, 1.64], [6.8, 6.46, 1.19], [7.03, 1.72, 5.35], [4.34, 6.61, 2.17], [8.19, 6.52, 3.86], [0.99, 2.07, 9.77], [6.11, 10.14, 8.15], [2.79, 9.49, 2.24], [1.83, 4.37, 1.89], [7.2, 3.55, 2.63], [9.62, 2.62, 7.65], [2.1, 2.03, 4.43], [10.31, 5.33, 5.84], [3.16, 7.24, 4.99], [8.63, 2.14, 10.34], [6.57, 2.18, 8.16], [8.75, 10.17, 8.41], [10.52, 1.9, 2.15], [7.11, 8.82, 2.52], [6.36, 5.04, 9.51], [5.81, 7.23, 7.22], [5.86, 1.7, 0.1], [0.04, 9.83, 0.69], [0.33, 8.01, 5.82], [9.09, 5.15, 8.67], [1.06, 4.84, 9.7], [1.64, 6.23, 7.24], [1.82, 7.41, 0.62], [7.72, 7.82, 9.3], [1.78, 3.22, 7.1], [7.31, 4.47, 6.1], [4.81, 0.14, 4.99], [4.1, 4.7, 6.82], [9.74, 3.31, 4.32], [4.91, 8.11, 10.45], [8.45, 7.16, 6.75], [5.2, 0.55, 2.47], [2.34, 4.63, 4.55], [2.32, 10.0, 4.75], [3.5, 3.15, 9.36], [3.73, 6.08, 9.38], [9.54, 4.35, 0.81], [5.35, 8.38, 4.18], [3.38, 8.91, 7.48], [10.25, 0.69, 5.55], [9.95, 9.01, 3.3], [9.62, 7.1, 0.56], [7.61, 9.42, 5.51], [0.81, 6.62, 3.03], [3.16, 10.55, 9.92]], "Sn": [[5.03, 5.96, 0.33], [7.27, 0.79, 9.48], [6.38, 6.9, 3.15], [7.31, 8.68, 7.43], [10.06, 3.47, 9.51], [8.75, 2.66, 1.8], [10.16, 6.47, 7.52], [9.44, 8.78, 9.97]], "Zn": [[4.76, 6.29, 5.8], [5.63, 2.59, 2.0], [6.36, 3.56, 4.52], [7.02, 5.63, 7.68], [7.83, 2.83, 6.89], [3.07, 8.79, 0.28], [8.19, 5.84, 10.47], [5.51, 3.28, 9.43], [0.97, 3.21, 3.25], [3.91, 9.06, 5.68], [3.74, 4.85, 3.0], [8.69, 4.96, 4.75], [4.46, 7.84, 8.55], [1.53, 8.71, 7.46], [0.11, 3.4, 6.11], [8.88, 9.95, 2.05], [2.82, 3.3, 0.66], [6.66, 8.5, 0.55], [9.96, 0.67, 7.46], [4.37, 0.6, 0.67], [3.58, 8.04, 3.2], [8.92, 8.03, 4.8], [1.01, 0.94, 0.84], [0.43, 9.65, 4.71], [8.87, 1.52, 4.56], [0.88, 8.57, 2.08], [1.68, 0.89, 5.92], [5.61, 0.94, 6.72]]}}, "density": {"method": "The volume that VASP's r²SCAN+rVV10 gave after the learned potential's quench.", "known_error": "It was 4% from the measured density (root mean square) in 45 oxide glasses and dense films.", "g_per_cm3": 6.98}, "thermal_conductivity": {"method": "Calculated by the harmonic theory of Allen and Feldman, in r²SCAN+rVV10 without spin, by our plane-wave PAW DFT code. That relaxed the cell's atoms again at its volume, to 0.003 eV/Å, and found its force constants by perturbation theory, at 500 eV and Γ. They were interpolated to 4×4×4 wavevectors, with the long-ranged forces of the Born charges. A mode's diffusivity sums its couplings to the others by the heat flux, and we gave that sum's delta function a Gaussian's standard deviation of 0.99 meV, which is four spacings of the lower half of the modes. The modes have Bose–Einstein statistics, and the structure is frozen at every temperature. Anharmonicity, the long free paths of sound waves, any electrons' heat and a film's interfaces are left out.", "known_error": "It usually reads low, and it failed its check on films. For about 55 bulk oxide glasses at room temperature, it gave a median 0.8 of the measured value, and 0.65 to 1.1 for eight in ten. About a quarter of those were measured as diffusivities, which we multiplied by our own heat capacities. For 19 oxide and nitride films the median was 0.8 too, but that range was 0.5 to 1.6, and it predicted the changes between one laboratory's films no better than assuming none. In–Zn and In–Ga–Zn oxides read 0.45 to 0.75, and no oxide of Hf or Zr could be checked. Other temperatures are nearly unchecked, and the cold values can be much lower still, as Si₃N₄'s was at 100 K.", "at_300_k_w_per_m_k": 0.848, "along_x_y_and_z_at_300_k_w_per_m_k": [0.816, 0.849, 0.879], "by_temperature_w_per_m_k": {"100 K": 0.465, "150 K": 0.618, "200 K": 0.725, "250 K": 0.798, "300 K": 0.848, "400 K": 0.909, "500 K": 0.941, "600 K": 0.96}}, "dielectric_response": {"method": "Perturbation theory in r²SCAN+rVV10 by our DFT code, on a shifted 2×2×2 mesh, with the ions' part from the harmonic modes at Γ. One soft mode can dominate that part in a cell.", "known_error": "These weren't themselves checked against measurements. In 356 oxide cells both constants were a median 2% above those of a method in VASP, whose static constant erred by about 25% against measured oxides. That one was 1.6 to 1.8 times too high for five of nine films with much La or Zr, and only 0.4 to 0.6 of the four highest measured constants, those of Nb₂O₅, SrTa₂O₆, LaLuO₃ and a bismuth borate.", "electronic_dielectric_constant": 4.35, "static_dielectric_constant": 16.9, "mean_born_charges_e": {"Hf": 5.0, "O": -2.23, "Sn": 4.06, "Zn": 2.2}}, "notes_on_the_results": {"remarks": ["1 of the 6 melts showed Bragg peaks at first, and ended amorphous only when cooled again, faster."]}, "run_times": ["r²SCAN+rVV10 relaxation, perturbation theory with a field and Allen–Feldman sums in our DFT code (101 atoms): 670 s on 16 vCPUs (AMD EPYC)."]}